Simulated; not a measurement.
{"formula": "Zr4ZnC2Sb", "space_group": "P-6m2", "property": "plasma frequency and Fermi velocity", "method": {"name": "r²SCAN", "program": "The DFT code and BoltzTraP2 26.3.1", "known_error": "In our tests on 28 metals, its plasma frequencies missed the measured ones by 13% in the median and were mostly too high, most of all in the magnets Fe and FeSn, at 1.7 and 2.6 times the measured."}, "notes": ["BoltzTraP2 interpolated the bands from 120 irreducible k-points. The sums over the Fermi surface are at 300 K, without spin–orbit coupling. The plasma frequency is Drude's, unscreened. All electrons are taken to have one mean free path λ, which isn't calculated. Correlations that make electrons heavier are left out."], "structure": {"cell": {"a": 3.379, "c": 14.155}, "sites": [["Zr", "2g", 0, 0, 0.3358], ["Zr", "2h", "1/3", "2/3", 0.1592], ["Zn", "1a", 0, 0, 0], ["C", "2i", "2/3", "1/3", 0.2474], ["Sb", "1d", "1/3", "2/3", 0.5]], "relaxed_in": "r²SCAN", "starting_structure": "a calculated one from the Open Quantum Materials Database"}, "values": {"plasma_frequency_eV": 3.63, "rms_fermi_velocity_1e5_m_per_s": 4.14, "resistivity_times_mean_free_path_1e-16_ohm_m2": 17.5, "lowest_plasma_frequency_eV": 2.29, "highest_plasma_frequency_eV": 4.14, "resistivity_times_mean_free_path_along_best_axis_1e-16_ohm_m2": 14.6, "resistivity_times_mean_free_path_along_worst_axis_1e-16_ohm_m2": 28.4}, "ground_state": {"method": "r²SCAN", "program": "dft", "energy_above_hull_meV_per_atom": 116, "magnetic_order": "none"}, "notes_on_the_results": {"notes": ["The plasma frequency is 4.14 eV in the ab plane and 2.29 along c, with a root mean square of 3.63. On their own k-mesh, these sums have 0.52 states per eV and atom at the Fermi level.", "The resistivity times λ is 14.6 × 10⁻¹⁶ Ω m² in the ab plane and 28.4 along c, with a harmonic mean of 17.5."]}, "run_times": {"this_property": ["r²SCAN single point with band energies, 2 runs (8 atoms, 432 k-points): 32 s (bands at 72 k-points) and 40 s (bands at 120 k-points) on 4 vCPUs (Intel Xeon).", "r²SCAN single point with band energies (8 atoms, 432 k-points, bands at 320 k-points): 15 s on 16 vCPUs (Intel Xeon).", "BoltzTraP2, band interpolation and Boltzmann transport, 2 runs (8 atoms, 5 bands): 4 s (72 irreducible k-points) and 4 s (120 irreducible k-points) on 4 vCPUs (AMD EPYC).", "Together these used 9.3 vCPU-minutes."]}}